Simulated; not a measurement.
{"material": "amorphous In₁₄Sb₁₀Se₇₆", "family": "selector and phase-change alloys", "design": {"base": "Se", "second": "Sb", "second_percent": 10, "third": "In", "third_percent": 14, "fourth": null, "fourth_percent": 0}, "nominal_atomic_percent": {"In": 14.0, "Sb": 10.0, "Se": 76.0}, "method": "One cell of this glass. A learned potential (a NEP) made a melt of about 100 atoms at 1400 K. The DFT code then cooled it on r²SCAN+rVV10's own forces, from 1200 to 300 K at 14 K/ps under 0.3 GPa, at Γ, with large-core PAW datasets, a cutoff of 300 eV, a smearing of 0.15 eV, steps of 10 fs and a loose convergence of the electrons. It then relaxed the atoms and the volume at 0 K, with its usual datasets. One cell's values scatter about the glass's. The load was chosen to bring six trial glasses near their measured densities when a learned potential cooled them. So fast a quench leaves more disorder than a real glass has, and the composition may really crystallise or unmix. The DFT code calculated the cells in r²SCAN+rVV10 at Γ, without spin. A cell counts as relaxed if no force is over 0.15 eV/Å. A learned potential proposes how the ions follow a strain or a field, and directions in which it slides are pinned. That can leave one cell's modulus a fifth too high. The moduli are Voigt's averages, an upper bound. Neighbours are counted within 0.4 Å of the sum of their covalent radii but not across four-membered rings, and their means are over the atoms. The mean bond length averages each kind of bond's median. The formation energy is from the elements' crystals, in the same build and at the same cutoff but on their own k-meshes, with no correction. The electrons' responses are plain r²SCAN's. ε∞ and the Born charges are by perturbation theory, on a shifted 2×2×2 mesh. The spectrum is the DFT code's, of independent electrons on a 2×2×2 mesh, with the empty bands raised by HSE06's shift. Tauc's line is fitted where α is 100,000 to 400,000 per cm. The index is at 1550 nm, from that spectrum alone. The index leaves out the defects' absorption, below the Tauc gap or under 0.25 eV in r²SCAN. From that cut up to the foot of the range of Tauc's fit, or to 0.2 eV above the cut if that is higher, ε₂ is capped by a curve of Tauc's form, (1 − cut/E)², which is scaled to meet the spectrum there, so that ε₂ falls to zero with no step. That shape is a choice. The cut, and the share of ε₂ that the cap keeps, are the whole glass's. A nearly gapless cell's index can be a fifth from the others'. In plain r²SCAN this cell's gap is 1.03 eV at Γ, but 0.92 eV on the spectrum's mesh, so a gap at Γ overstates its band gap.", "check_against_measurements": "None of these values has been checked against measurements.", "atoms_in_the_cell": {"In": 14, "Sb": 10, "Se": 76}, "density_g_per_cm3": 4.89, "youngs_modulus_gpa": null, "mean_coordination": 2.6, "mean_bond_length_angstrom": 2.551, "formation_energy_ev_per_atom": -0.201, "static_dielectric_constant": 14.458, "refractive_index": 2.835, "tauc_gap_ev": 1.442, "bulk_modulus_gpa": null, "shear_modulus_gpa": null, "electronic_dielectric_constant": 8.335, "hse06_gap_between_levels_at_gamma_ev": 1.526, "failures": [], "structure_relaxed_by_dft": {"cubic_cell_side_angstrom": 14.418, "positions_angstrom": {"In": [[14.396, 11.653, 9.766], [5.111, 3.58, 4.138], [11.577, 12.308, 6.785], [3.028, 0.527, 3.396], [7.703, 13.873, 7.589], [0.354, 3.341, 8.759], [1.795, 5.014, 11.916], [13.744, 1.064, 5.768], [2.288, 6.017, 5.842], [10.263, 13.942, 13.093], [10.449, 11.159, 10.539], [9.436, 7.438, 12.138], [13.378, 6.119, 5.469], [11.123, 13.315, 3.026]], "Sb": [[7.702, 10.979, 5.026], [4.404, 12.656, 6.496], [10.097, 2.757, 7.008], [8.513, 5.429, 4.093], [14.336, 13.698, 0.742], [2.409, 2.038, 14.077], [13.013, 2.779, 13.017], [8.875, 3.824, 11.619], [3.015, 13.208, 11.525], [1.152, 11.268, 3.941]], "Se": [[3.201, 6.98, 1.408], [6.171, 1.166, 12.533], [11.957, 7.558, 2.355], [0.798, 7.414, 4.194], [6.272, 9.041, 2.265], [3.41, 13.175, 14.18], [9.781, 7.453, 1.483], [2.025, 1.908, 5.497], [6.226, 14.162, 5.477], [13.812, 4.342, 11.019], [7.301, 9.098, 9.652], [5.392, 13.655, 8.948], [6.407, 9.752, 12.969], [0.91, 10.62, 1.336], [14.409, 9.155, 7.206], [7.981, 3.984, 14.099], [12.706, 3.609, 4.746], [12.674, 8.281, 13.112], [5.089, 1.637, 2.472], [8.778, 1.413, 8.769], [5.609, 10.347, 6.377], [12.034, 12.164, 14.029], [5.804, 3.607, 6.662], [8.575, 13.271, 2.346], [9.606, 9.024, 14.163], [6.328, 5.42, 2.768], [8.571, 0.465, 0.633], [6.649, 6.908, 9.502], [3.079, 10.952, 0.522], [11.548, 5.901, 8.579], [1.359, 11.352, 11.936], [6.421, 14.068, 14.273], [0.467, 5.702, 7.698], [10.817, 5.277, 12.423], [12.951, 1.748, 8.14], [12.44, 10.42, 5.216], [8.9, 8.674, 4.975], [4.089, 8.714, 2.919], [11.137, 1.574, 11.648], [1.653, 7.513, 11.355], [4.775, 6.78, 14.157], [13.425, 9.257, 9.355], [4.395, 8.582, 12.616], [10.844, 10.772, 3.499], [3.932, 4.501, 7.805], [0.704, 13.278, 6.436], [4.423, 7.233, 6.707], [13.071, 5.63, 1.505], [8.275, 3.001, 4.991], [9.711, 8.717, 9.757], [0.559, 8.024, 13.385], [11.432, 7.287, 6.673], [5.794, 3.22, 13.636], [11.942, 3.881, 2.492], [3.618, 3.298, 11.128], [6.25, 10.808, 0.651], [9.476, 4.798, 8.564], [5.153, 11.986, 10.62], [2.357, 3.92, 4.208], [2.156, 9.995, 7.659], [12.004, 12.89, 9.323], [1.43, 13.514, 8.688], [11.185, 0.106, 5.392], [13.995, 13.284, 3.429], [12.001, 0.494, 1.085], [3.4, 8.239, 8.578], [1.504, 4.405, 14.404], [7.688, 6.951, 6.069], [1.091, 1.464, 1.847], [8.637, 12.422, 11.761], [3.493, 12.424, 3.611], [7.145, 6.065, 11.709], [0.412, 0.927, 12.633], [9.013, 11.617, 7.312], [2.916, 2.521, 9.0], [12.507, 10.553, 12.316]]}}, "notes_on_the_results": {"why_null": "Values of youngs_modulus_gpa, bulk_modulus_gpa and shear_modulus_gpa that aren't known to be sound are left out."}, "run_times": ["melt and quench on a learned NEP in LAMMPS, and an anneal on PET-MAD-S 1.6, of which only 4 hot melts are used here, 6 runs (100 atoms): 724 to 1,084 s each on 4 vCPUs (AMD EPYC, Intel Xeon).", "r²SCAN+rVV10 dynamics in the DFT code, for one of a quench's four stages, 16 runs (100 atoms): 198 to 290 s each on one H100.", "r²SCAN+rVV10 relaxation, 4 runs (100 atoms): 118 to 284 s each on 8 vCPUs (AMD EPYC, Intel Xeon).", "r²SCAN optical spectrum and HSE06 levels in the DFT code, 4 runs (100 atoms): 156 to 475 s each on 16 vCPUs (Intel Xeon).", "r²SCAN+rVV10 elastic constants in the DFT code, with the ions' moves proposed by the learned potential PET-MAD-S 1.6, 4 runs (100 atoms): 207 to 406 s each on 16 vCPUs (AMD EPYC, Intel Xeon).", "r²SCAN response to a field in the DFT code, 4 runs (100 atoms): 22 to 28 s each on one H100.", "r²SCAN+rVV10 force constants in the DFT code, along moves proposed by the learned potential PET-MAD-S 1.6, 4 runs (100 atoms): 148 to 191 s each on 16 vCPUs (AMD EPYC, Intel Xeon)."]}